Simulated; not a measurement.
{"formula": "Sr3Cu2O4F2", "space_group": "I4/mmm", "property": "a calculation that gave no result", "of": {"calculation": "magnetocrystalline anisotropy", "settings": {"functional": "r2SCAN", "self-consistent": false}}, "method": {"name": "magnetocrystalline anisotropy, for the crystal as relaxed in r²SCAN+U (U = 3 eV on Cu)", "program": "dft"}, "notes": ["The remaining notes are on the crystal's structure and ground state.", "In our tests on ten oxides and oxychlorides of divalent Cu, the gap in r²SCAN with a U missed measured ones by 0.4 eV on average, and was from 1.0 too narrow to 0.4 too wide.", "r²SCAN+U can choose the wrong magnetic order, or give one to a crystal that really has none."], "structure": {"cell": {"a": 3.884, "c": 20.152}, "sites": [["Sr", "2a", 0, 0, 0], ["Sr", "4e", 0, 0, 0.1686], ["Cu", "4e", 0, 0, 0.4152], ["O", "8g", 0, 0.5, 0.0863], ["F", "4e", 0, 0, 0.2912]], "relaxed_in": "r²SCAN+U (U = 3 eV on Cu)", "starting_structure": "a calculated one from the Open Quantum Materials Database"}, "ground_state": {"method": "r²SCAN+U", "program": "dft", "energy_above_hull_meV_per_atom": 30, "magnetic_order": "antiferromagnetic"}, "notes_on_the_results": {"notes": ["The anisotropy is not settled, since the spins' response to spin–orbit coupling could not be solved in second variation. Self-consistent runs, which don't need that response, weren't made."]}, "run_times": {"this_calculation": ["r²SCAN single point with force-theorem magnetic anisotropy, stopped by an error (22 atoms, 36 k-points, spin-polarised): 33 s on 16 vCPUs (AMD EPYC).", "r²SCAN single point, 2 runs (22 atoms, spin-polarised): 65 s (36 k-points) and 71 s (60 k-points) on 4 vCPUs (AMD EPYC).", "pymatgen, Ewald sums of magnetic dipoles: 1 s on 4 vCPUs (Intel Xeon).", "Together these used 18 vCPU-minutes."]}}